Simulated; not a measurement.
{"formula": "CaMgSi2P4", "space_group": "I-4", "property": "second-order optical susceptibility", "method": {"name": "r²SCAN perturbation theory to third order, for the electrons at low frequency with the ions held", "program": "The DFT code, with our own scripts for the figures over directions", "known_error": "In our tests on 17 crystals with gaps over 1.5 eV in r²SCAN, a main entry was typically 15% from the one measured with infrared light and at worst 3 times it, in NaNO₂, and small entries were far rougher."}, "notes": ["The response has local fields but no excitons, and keeps r²SCAN's own gap, which is about 1.7 eV on its k-mesh, though a mesh can miss the band edges.", "d is half of χ⁽²⁾, in Voigt's notation with x, y and z along a, b and c. Symmetry, and Kleinman's at low frequency, gives the entries that aren't listed, and all change sign in the inverted crystal.", "A powder's d is Kurtz and Perry's root mean square over orientations, which ignores phase matching. The largest d is a size, without its sign.", "The remaining notes are on the crystal's structure and ground state.", "The gap in r²SCAN is typically 20 to 30% too narrow, by our tests."], "structure": {"cell": {"a": 6.256, "c": 8.685}, "sites": [["Ca", "2a", 0, 0, 0], ["Mg", "2c", 0, 0.5, 0.25], ["Si", "2b", 0, 0, 0.5], ["Si", "2d", 0, 0.5, 0.75], ["P", "8g", 0.187, 0.2361, 0.6356]], "relaxed_in": "r²SCAN", "starting_structure": "a calculated one from the Open Quantum Materials Database"}, "values": {"powder_d_pm_per_V": 18.4, "largest_d_with_pump_and_harmonic_polarised_alike_pm_per_V": 25.1, "light_polarised_for_that_d": "at θ = 55° from z and φ = −34° from x", "d_pm_per_V": {"d14": 20.1, "d31": -8.37}, "refractive_indices_for_light_polarised": {"across c": 2.944, "along c": 2.863}, "miller_ratio_pm_per_V": 0.043}, "ground_state": {"method": "r²SCAN", "program": "dft", "energy_above_hull_meV_per_atom": 65, "magnetic_order": "none"}, "notes_on_the_results": {"notes": ["Miller's ratio is the powder's d over the cube of the mean linear susceptibility. The run bounds its own numerical error at 0.02 pm/V in an entry of d."]}, "run_times": {"this_property": ["r²SCAN DFPT Raman tensors and χ⁽²⁾ with their ground state (8 atoms, 4×4×4 k-mesh, 6×6×6 k-mesh for the density and further k-points of its own for the field's response): 2.6 min on 16 vCPUs (Intel Xeon)."]}}